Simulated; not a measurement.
{"formula": "KCuUSe3", "space_group": "Cmcm", "property": "electronic permittivity and Born charges", "method": {"name": "HSE06 perturbation theory, with the ions held, on the structure from r²SCAN+rVV10, in its magnetic order", "program": "dft", "known_error": "In our tests of HSE06 on 15 magnetic insulators, beside four in which it gave no value or didn't finish, the electronic permittivity was typically 6% from the measured one, and no crystal's mean error was much over 10%, except in two compounds of Eu, whose values were 20 and 51% too high."}, "notes": ["The indices and the reflectance, at normal incidence, hold well below the gap and above the vibrations, and the polarisability is by Clausius and Mossotti's relation. A single permittivity is a mean over directions, and the single index and the reflectance follow from the mean electronic permittivity. The principal indices are listed lowest first, and the birefringence is their spread.", "Tensors have x along a and y in the plane of a and b, and a Born tensor is that of the atom at its site's listed position, with a row for each direction of the field. An element's sites are numbered in the structure's order.", "The structure's stability wasn't tested in HSE06.", "The values leave out spin–orbit coupling.", "The remaining notes are on the crystal's structure and ground state.", "A partly filled 5f shell has several states in r²SCAN, and a calculation can end in one that is up to 0.1 eV per atom above the lowest, with another gap and another ranking of the magnetic orders.", "The ground state's moments on uranium are the spins alone, without the orbital moments that spin–orbit coupling brings. The real moments on uranium, and their order, may be quite different, or they may vanish.", "r²SCAN puts the filled 5f levels of uranium too high and the empty ones too low, so the real gap may be much wider than r²SCAN's.", "r²SCAN+rVV10 can choose the wrong magnetic order, or give one to a crystal that really has none."], "caution": "Some of these results are doubtful; see the notes after them.", "structure": {"cell": {"a": 4.09, "b": 14.267, "c": 10.7}, "sites": [["K", "4c", 0, 0.2547, 0.25], ["Cu", "4c", 0, 0.534, 0.25], ["U", "4a", 0, 0, 0], ["Se", "4c", 0, 0.9345, 0.25], ["Se", "8f", 0, 0.3694, 0.5645]], "relaxed_in": "r²SCAN+rVV10", "starting_structure": "a calculated one from the Materials Project"}, "values": {"electronic_permittivity": 6.13, "refractive_index": 2.48, "principal_refractive_indices": [2.099, 2.631, 2.656], "birefringence": 0.557, "reflectance_below_the_gap": 0.18, "electronic_polarisability_Å3_per_formula_unit": 23.5, "electronic_permittivity_tensor": [[6.92, 0, 0], [0, 4.41, 0], [0, 0, 7.05]], "born_charges_e": [{"site": "K", "mean": 1.36, "tensor": [[1.11, 0, 0], [0, 1.76, 0], [0, 0, 1.22]]}, {"site": "Cu", "mean": 0.27, "tensor": [[0.45, 0, 0], [0, 0.24, 0], [0, 0, 0.12]]}, {"site": "U", "mean": 4.66, "tensor": [[5.95, 0, 0], [0, 1.92, 0.35], [0, -0.02, 6.12]]}, {"site": "Se1", "mean": -2.15, "tensor": [[-1.31, 0, 0], [0, -0.93, 0], [0, 0, -4.23]]}, {"site": "Se2", "mean": -2.07, "tensor": [[-3.1, 0, 0], [0, -1.5, 0.17], [0, 0.41, -1.61]]}]}, "ground_state": {"method": "r²SCAN+rVV10", "program": "dft", "energy_above_hull_meV_per_atom": 0, "magnetic_order": "ferromagnetic", "kind_of_order_is_decided_in_this_method": false}, "notes_on_the_results": {"notes": ["The field's k-mesh was a little too coarse. So HSE06's response is corrected by half of the change that PBEsol+U shows from that mesh to a converged one, since HSE06's electronic permittivity changed by about that share in our tests. Uncorrected, the mean electronic permittivity is 6.01.", "Where the gap without exact exchange is narrow or closed, as it is here, HSE06's electronic permittivity can be far off.", "The remaining notes are on the crystal's structure and ground state.", "The magnetic order is undecided, since the lowest states are too close to rank with confidence."]}, "run_times": {"this_property": ["HSE06 single point (12 atoms, 24 k-points, spin-polarised): 9.2 min on 16 vCPUs (AMD EPYC).", "HSE06 DFPT permittivity and Born charges with their ground state (12 atoms, 24 k-points, spin-polarised): 40 min on 32 vCPUs (Intel Xeon).", "PBEsol+U single point, with its SCF unconverged (12 atoms, 48 k-points, spin-polarised): 2.1 min on 4 vCPUs (AMD EPYC).", "PBEsol+U single point (12 atoms, 48 k-points, spin-polarised): 1.8 min on 16 vCPUs (AMD EPYC).", "PBEsol+U single point, 4 runs (12 atoms, spin-polarised): from 23 s (24 k-points, light settings) to 99 s (144 k-points) on 4 vCPUs, summing to 3.2 min.", "PBEsol+U search for the lowest filling of the orbitals, 2 runs (12 atoms, 10 k-points, spin-polarised, light settings): 16 s to 4.0 min each on 4 vCPUs.", "PBEsol+U single point with band energies (12 atoms, 144 k-points, bands at 53 k-points, spin-polarised): 46 s on 16 vCPUs (Intel Xeon).", "PBEsol+U single point with band energies (12 atoms, 144 k-points, bands at 19 k-points, spin-polarised): 2.8 min on 4 vCPUs (Intel Xeon).", "PBEsol+U DFPT permittivity and Born charges with their ground state (12 atoms, 24 k-points, spin-polarised): 2.8 min on 16 vCPUs (Intel Xeon).", "PBEsol+U DFPT permittivity and Born charges with their ground state (12 atoms, 96 k-points, 720-point k-mesh for the field's response in a reduced basis, spin-polarised): 15 min on 32 vCPUs (Intel Xeon).", "Together these used 34 vCPU-hours."]}}